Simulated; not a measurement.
{"material": "amorphous Zr₀.₈Ta₀.₂O₂.₁ on monolayer WS₂", "family": "amorphous insulators on monolayer channels", "design": {"channel": "WS2", "host": "Zr", "guest": "Ta", "share": 0.2, "nitrogen": 0}, "what": "one periodic stack of amorphous Zr₀.₈Ta₀.₂O₂.₁ and monolayer WS₂, with two interfaces", "formula": "Ta8W12Zr32H8O88S24", "method": "A stack is periodic, with one perfect trigonal prismatic sheet of 12 formula units between the two faces of a film of the insulator. The film was melted and quenched alone by the learned potential PET-MAD, with every mass set to 25 u, and four hydrogens on each face, which extra anions balance (two H₂O in an oxide). Restraints kept it within 21 Å, the anions apart, and each hydrogen on an anion near its face. That potential, with D3's dispersion, laid the sheet on the film and set the stack's height. Then r²SCAN+rVV10 relaxed its atoms for up to about eight steps at Γ, and r²SCAN at one other k-point lined up the sheet and the film's middle by the potentials at their atoms. The insulator's edges are medians over 6 cells of the glass alone, which PET-MAD quenched and r²SCAN relaxed. They are from PBE0 with 1/ε∞ of exact exchange, in one snapshot of PET-MAD's zero-point and 300 K vibrations. The sheet is cut from the 2H crystal, as r²SCAN+rVV10 relaxes that. Its edges are the free sheet's in HSE06, each moved as spin–orbit coupling moves r²SCAN's. The code is our DFT code, but for the crystal, the spin–orbit shifts and the glass's ε∞, which are VASP's.", "check_against_measurements": {"summary": "This method failed its check, against 20 barriers for holes by photoemission on MoS₂ and WS₂ of one or more layers. A change of insulator was 1.31 eV off (root mean square), where 0.5 was allowed and predicting no change gives 1.28. The values were 1.0 eV off, and the worst, one each of TiO₂ and ZnO, 2.5 eV. Three changes of channel on silica were 0.95 eV off, against 0.57. Six conduction edges by internal photoemission were from 0.4 eV too low to 1.4 eV too high. These figures are from before hydrogen was tethered to the anions in the melt. The channel's gap, which the barrier for electrons subtracts, is unchecked, as are the density, the permittivity and the bonds.", "properties": {}}, "caveats": ["The barriers rest on the dipoles of the film's faces, which the potential and the assumed amount of hydrogen set, and the standard errors leave that out. The potential feels no long-range field, and nothing keeps a film unpolarised. So a stack's barriers are for the film's middle, between faces whose own can differ by 2 eV. An insulator that is grown on a sheet may meet it quite differently, and its screening of the sheet's gap isn't included.", "A stack has a gap if r²SCAN gives it over 0.3 eV at its one k-point. The others are averaged in, and the mean is unsound if they are the majority.", "By our own rule, a cell is partly crystallised if its cations' strongest Bragg peak is over half a perfect crystal's. Glassy ones have 0.15 to 0.4 of it, and some lie between.", "The hybrid's gaps of these glasses can miss those of real films by about 2 eV either way. Silica's is 9.9 eV against a measured 8.9 (Afanas'ev and Stesmans, 2000).", "The quick quench leaves defects in some films, such as molecules of water, or silicon with under four anions."], "against_photoemission": "This very pair wasn't compared. In the check's ZrO₂ on monolayer WS₂, the barrier for holes is 0.57 eV below one group's measured value. This design may miss by another amount.", "this_stack": {"electron_barrier_ev": 1.511, "hole_barrier_ev": 1.949, "r2scan_gap_at_one_k_point_ev": 2.479}, "mean_of_all_stacks": {"electron_barrier_ev": 1.223, "hole_barrier_ev": 2.236, "percent_with_a_gap": 100.0}, "partly_crystallised": false, "strongest_bragg_peak_of_the_cations": 0.213, "closest_pair_across_without_hydrogen": {"atoms": "S–O", "angstrom": 2.93}, "hydrogens_on_no_anion": 0, "oxygens_with_two_or_more_hydrogens": 2, "quench_ps": 13.8, "structure_from_learned_potential": {"lattice_angstrom": [[10.97, 0.0, 0.0], [-5.485, 9.5, 0.0], [0.0, 0.0, 26.231]], "sites_fractional": [["W", 0.1718, 0.67, 0.0582], ["S", 0.8388, 0.3356, 0.9984], ["S", 0.8384, 0.3357, 0.1177], ["W", 0.3394, 0.003, 0.0582], ["S", 0.0057, 0.6686, 0.9982], ["S", 0.005, 0.6691, 0.1176], ["W", 0.1716, 0.1688, 0.0579], ["S", 0.8384, 0.8355, 0.9989], ["S", 0.8392, 0.8363, 0.1177], ["W", 0.3393, 0.502, 0.059], ["S", 0.0052, 0.1691, 0.9985], ["S", 0.0048, 0.1686, 0.1174], ["W", 0.5048, 0.8358, 0.0584], ["S", 0.1723, 0.5013, 0.0], ["S", 0.1711, 0.5025, 0.1174], ["W", 0.5059, 0.3355, 0.0584], ["S", 0.1723, 0.0025, 0.9983], ["S", 0.1717, 0.0018, 0.1166], ["W", 0.6723, 0.6687, 0.0586], ["S", 0.3389, 0.3361, 0.9989], ["S", 0.3386, 0.3346, 0.1177], ["W", 0.8384, 0.0023, 0.0581], ["S", 0.5051, 0.6682, 0.9998], ["S", 0.5057, 0.6698, 0.1182], ["W", 0.6716, 0.1691, 0.0581], ["S", 0.3387, 0.8365, 0.9989], ["S", 0.3383, 0.8358, 0.1179], ["W", 0.8385, 0.5022, 0.058], ["S", 0.5052, 0.1694, 0.9985], ["S", 0.5056, 0.1691, 0.118], ["W", 0.0051, 0.8348, 0.0578], ["S", 0.6717, 0.5029, 0.9985], ["S", 0.6727, 0.5029, 0.1179], ["W", 0.0038, 0.3343, 0.0583], ["S", 0.6709, 0.0016, 0.9985], ["S", 0.6717, 0.0025, 0.1177], ["O", 0.2987, 0.408, 0.326], ["O", 0.4129, 0.2378, 0.7069], ["O", 0.469, 0.3162, 0.8072], ["Zr", 0.1369, 0.2705, 0.5686], ["O", 0.9992, 0.1573, 0.6715], ["Zr", 0.2027, 0.6916, 0.8522], ["O", 0.3093, 0.3866, 0.753], ["O", 0.287, 0.557, 0.4522], ["O", 0.099, 0.0601, 0.2246], ["Ta", 0.9509, 0.3117, 0.6718], ["O", 0.9914, 0.2411, 0.2966], ["O", 0.4175, 0.7965, 0.5535], ["O", 0.4986, 0.0721, 0.4208], ["O", 0.5362, 0.7548, 0.4315], ["O", 0.2079, 0.0929, 0.8611], ["O", 0.0853, 0.2928, 0.8304], ["Zr", 0.7171, 0.2172, 0.444], ["O", 0.7447, 0.3994, 0.4037], ["Zr", 0.0173, 0.7727, 0.4716], ["Zr", 0.84, 0.6109, 0.6638], ["Ta", 0.7508, 0.7337, 0.333], ["Zr", 0.4103, 0.1051, 0.4886], ["Ta", 0.8558, 0.9694, 0.6395], ["O", 0.8169, 0.9354, 0.3594], ["Zr", 0.7517, 0.8823, 0.4389], ["O", 0.3396, 0.6759, 0.9052], ["O", 0.1427, 0.1113, 0.7682], ["Zr", 0.5443, 0.4536, 0.7401], ["O", 0.0892, 0.4049, 0.7197], ["O", 0.1032, 0.7991, 0.8574], ["Zr", 0.0712, 0.463, 0.4629], ["Zr", 0.4039, 0.591, 0.3799], ["O", 0.0862, 0.2873, 0.4949], ["O", 0.5781, 0.3022, 0.4807], ["O", 0.2276, 0.1624, 0.5292], ["Ta", 0.0738, 0.9214, 0.2781], ["O", 0.0353, 0.7246, 0.6938], ["O", 0.7497, 0.6446, 0.7256], ["O", 0.5911, 0.083, 0.51], ["O", 0.4608, 0.4433, 0.4012], ["O", 0.676, 0.3652, 0.7522], ["Zr", 0.2121, 0.7402, 0.2936], ["O", 0.2315, 0.9282, 0.7634], ["O", 0.4629, 0.0252, 0.6585], ["Ta", 0.4719, 0.9095, 0.7802], ["O", 0.9831, 0.3117, 0.5955], ["O", 0.5286, 0.1499, 0.8732], ["O", 0.2979, 0.1578, 0.4313], ["O", 0.97, 0.9281, 0.4513], ["O", 0.8165, 0.6132, 0.487], ["O", 0.7042, 0.8238, 0.5116], ["Zr", 0.5945, 0.2263, 0.6859], ["O", 0.3513, 0.654, 0.8047], ["Zr", 0.9224, 0.5374, 0.3604], ["O", 0.9266, 0.4694, 0.6471], ["O", 0.7783, 0.5781, 0.3267], ["O", 0.7506, 0.7011, 0.406], ["O", 0.8603, 0.3414, 0.4974], ["Zr", 0.2301, 0.8749, 0.6882], ["O", 0.7916, 0.5414, 0.5859], ["O", 0.9216, 0.8702, 0.8078], ["O", 0.6799, 0.2349, 0.606], ["O", 0.564, 0.6786, 0.3252], ["O", 0.8748, 0.8297, 0.2761], ["O", 0.0399, 0.627, 0.4272], ["O", 0.6195, 0.8768, 0.7942], ["Zr", 0.7467, 0.7962, 0.7687], ["O", 0.8124, 0.089, 0.4396], ["Zr", 0.4841, 0.6352, 0.8587], ["O", 0.4615, 0.2225, 0.3282], ["O", 0.7194, 0.1591, 0.3567], ["O", 0.7236, 0.4493, 0.8613], ["Zr", 0.9062, 0.1559, 0.3616], ["O", 0.2415, 0.6108, 0.2376], ["Zr", 0.1163, 0.1338, 0.4595], ["Zr", 0.6369, 0.4828, 0.4423], ["O", 0.3857, 0.0665, 0.5655], ["Zr", 0.5142, 0.0831, 0.3461], ["O", 0.795, 0.9163, 0.7067], ["Zr", 0.2259, 0.6627, 0.5822], ["Zr", 0.3129, 0.2496, 0.3599], ["O", 0.3843, 0.8892, 0.8421], ["O", 0.9814, 0.8137, 0.5446], ["Zr", 0.546, 0.0249, 0.5842], ["Zr", 0.2674, 0.2793, 0.8256], ["O", 0.0901, 0.5587, 0.7918], ["Zr", 0.2146, 0.193, 0.7], ["O", 0.0657, 0.5677, 0.5329], ["Zr", 0.163, 0.9753, 0.5751], ["O", 0.5568, 0.5448, 0.5017], ["O", 0.2927, 0.508, 0.5578], ["O", 0.053, 0.5011, 0.8884], ["O", 0.1789, 0.0199, 0.6567], ["O", 0.2115, 0.9143, 0.4946], ["O", 0.2709, 0.5983, 0.6496], ["O", 0.1723, 0.8538, 0.24], ["Zr", 0.1521, 0.4313, 0.2883], ["Ta", 0.9926, 0.3918, 0.8305], ["O", 0.6638, 0.729, 0.895], ["O", 0.1983, 0.8168, 0.6087], ["Ta", 0.6254, 0.2825, 0.8213], ["O", 0.6301, 0.4328, 0.6667], ["Zr", 0.4696, 0.6648, 0.5069], ["Zr", 0.4128, 0.5337, 0.6271], ["O", 0.582, 0.6061, 0.7975], ["O", 0.3957, 0.9009, 0.3141], ["O", 0.8001, 0.2712, 0.8239], ["O", 0.0641, 0.7701, 0.3308], ["O", 0.4712, 0.5885, 0.6999], ["O", 0.8347, 0.7845, 0.6262], ["O", 0.367, 0.4391, 0.8753], ["O", 0.9633, 0.3631, 0.3991], ["Zr", 0.848, 0.3977, 0.5703], ["Zr", 0.2874, 0.5682, 0.7334], ["O", 0.0191, 0.5144, 0.3009], ["Zr", 0.7549, 0.6864, 0.5498], ["O", 0.2743, 0.3228, 0.631], ["O", 0.7147, 0.9873, 0.6105], ["O", 0.168, 0.0646, 0.3242], ["O", 0.5458, 0.0991, 0.7662], ["O", 0.3551, 0.7923, 0.7247], ["O", 0.2597, 0.6127, 0.3408], ["O", 0.014, 0.0552, 0.5866], ["O", 0.7789, 0.2148, 0.7012], ["O", 0.1045, 0.2095, 0.3926], ["O", 0.5704, 0.6571, 0.5854], ["Ta", 0.1176, 0.9459, 0.8143], ["O", 0.1827, 0.3264, 0.2215], ["H", 0.26, 0.3639, 0.1975], ["H", 0.1451, 0.2209, 0.2239], ["H", 0.1082, 0.0352, 0.19], ["H", 0.2178, 0.6052, 0.2019], ["H", 0.2869, 0.596, 0.9275], ["H", 0.4589, 0.0501, 0.8717], ["H", 0.7468, 0.7863, 0.9146], ["H", 0.6954, 0.5174, 0.8688]]}, "structure_after_r2scan": {"lattice_angstrom": [[10.97, 0.0, 0.0], [-5.485, 9.5, 0.0], [0.0, 0.0, 26.231]], "sites_fractional": [["W", 0.1755, 0.6554, 0.056], ["S", 0.8416, 0.321, 0.9958], ["S", 0.8417, 0.321, 0.1157], ["W", 0.3428, 0.9889, 0.0562], ["S", 0.0091, 0.6546, 0.9958], ["S", 0.0085, 0.6543, 0.1157], ["W", 0.175, 0.1546, 0.0557], ["S", 0.8427, 0.8208, 0.9963], ["S", 0.8428, 0.8219, 0.1159], ["W", 0.3427, 0.4877, 0.0562], ["S", 0.0086, 0.1545, 0.9956], ["S", 0.0077, 0.1539, 0.1156], ["W", 0.5089, 0.8211, 0.0558], ["S", 0.175, 0.4869, 0.997], ["S", 0.1749, 0.4878, 0.1157], ["W", 0.5091, 0.3213, 0.056], ["S", 0.1758, 0.9881, 0.996], ["S", 0.1752, 0.9875, 0.1153], ["W", 0.6758, 0.6545, 0.0562], ["S", 0.3422, 0.321, 0.9962], ["S", 0.342, 0.3206, 0.1159], ["W", 0.8422, 0.9879, 0.0557], ["S", 0.5092, 0.6534, 0.9966], ["S", 0.5091, 0.6549, 0.116], ["W", 0.6753, 0.1546, 0.0557], ["S", 0.3425, 0.8234, 0.9966], ["S", 0.3428, 0.8216, 0.1158], ["W", 0.8424, 0.4879, 0.0557], ["S", 0.5086, 0.1549, 0.9959], ["S", 0.5097, 0.1553, 0.1159], ["W", 0.009, 0.8208, 0.0558], ["S", 0.6753, 0.4882, 0.9959], ["S", 0.6762, 0.488, 0.1158], ["W", 0.0076, 0.3202, 0.0559], ["S", 0.6752, 0.9876, 0.9958], ["S", 0.6756, 0.9879, 0.1155], ["O", 0.2906, 0.4128, 0.3306], ["O", 0.4158, 0.2373, 0.7026], ["O", 0.4769, 0.3224, 0.8017], ["Zr", 0.133, 0.2722, 0.5753], ["O", 0.0137, 0.1731, 0.6665], ["Zr", 0.2064, 0.7015, 0.8491], ["O", 0.3093, 0.3909, 0.7499], ["O", 0.281, 0.5573, 0.4565], ["O", 0.1038, 0.0729, 0.2291], ["Ta", 0.9517, 0.3177, 0.6761], ["O", 0.9758, 0.2486, 0.3], ["O", 0.4103, 0.7915, 0.5575], ["O", 0.4906, 0.0772, 0.4215], ["O", 0.5307, 0.7554, 0.4354], ["O", 0.2199, 0.1028, 0.8607], ["O", 0.0952, 0.2983, 0.8315], ["Zr", 0.7098, 0.2187, 0.4456], ["O", 0.7375, 0.4016, 0.4055], ["Zr", 0.0093, 0.7778, 0.4707], ["Zr", 0.8331, 0.6118, 0.6663], ["Ta", 0.745, 0.7367, 0.3358], ["Zr", 0.4043, 0.1083, 0.4897], ["Ta", 0.8574, 0.9744, 0.6394], ["O", 0.812, 0.9391, 0.362], ["Zr", 0.7454, 0.8865, 0.4411], ["O", 0.3327, 0.6717, 0.9033], ["O", 0.1482, 0.116, 0.7683], ["Zr", 0.5416, 0.4667, 0.7382], ["O", 0.0614, 0.3837, 0.7362], ["O", 0.1092, 0.8093, 0.8592], ["Zr", 0.0654, 0.4646, 0.4667], ["Zr", 0.3955, 0.5942, 0.3836], ["O", 0.0829, 0.2923, 0.501], ["O", 0.5732, 0.3044, 0.483], ["O", 0.2259, 0.1667, 0.5332], ["Ta", 0.0696, 0.9237, 0.2837], ["O", 0.0261, 0.7265, 0.6941], ["O", 0.749, 0.6511, 0.7276], ["O", 0.5837, 0.08, 0.5099], ["O", 0.4563, 0.4485, 0.4044], ["O", 0.6776, 0.3755, 0.7385], ["Zr", 0.2099, 0.7439, 0.296], ["O", 0.2282, 0.9263, 0.7639], ["O", 0.4554, 0.0127, 0.657], ["Ta", 0.4747, 0.9125, 0.7785], ["O", 0.9801, 0.3229, 0.5987], ["O", 0.5592, 0.1702, 0.8651], ["O", 0.293, 0.1661, 0.4346], ["O", 0.9644, 0.9363, 0.453], ["O", 0.8114, 0.6146, 0.4884], ["O", 0.7051, 0.8252, 0.513], ["Zr", 0.5852, 0.2073, 0.6844], ["O", 0.3695, 0.6737, 0.803], ["Zr", 0.9186, 0.5376, 0.3633], ["O", 0.9006, 0.458, 0.6546], ["O", 0.7777, 0.5843, 0.3296], ["O", 0.7488, 0.7066, 0.4088], ["O", 0.8518, 0.3432, 0.4996], ["Zr", 0.2236, 0.8687, 0.6885], ["O", 0.7896, 0.5422, 0.5885], ["O", 0.9239, 0.8793, 0.8129], ["O", 0.6651, 0.2307, 0.6062], ["O", 0.5577, 0.6797, 0.3287], ["O", 0.8721, 0.8346, 0.279], ["O", 0.0337, 0.6281, 0.4302], ["O", 0.6328, 0.8972, 0.7903], ["Zr", 0.7541, 0.8086, 0.77], ["O", 0.8082, 0.0937, 0.4426], ["Zr", 0.4873, 0.6442, 0.8592], ["O", 0.4533, 0.2267, 0.3311], ["O", 0.715, 0.1634, 0.361], ["O", 0.7415, 0.4701, 0.8456], ["Zr", 0.9034, 0.1601, 0.3654], ["O", 0.246, 0.614, 0.2424], ["Zr", 0.1121, 0.1401, 0.4647], ["Zr", 0.6314, 0.4846, 0.4451], ["O", 0.3781, 0.0577, 0.5656], ["Zr", 0.5114, 0.0898, 0.3469], ["O", 0.8215, 0.9314, 0.7084], ["Zr", 0.2201, 0.6471, 0.5884], ["Zr", 0.3069, 0.255, 0.3635], ["O", 0.3954, 0.9017, 0.8413], ["O", 0.9783, 0.8105, 0.5449], ["Zr", 0.5385, 0.0139, 0.5832], ["Zr", 0.2759, 0.286, 0.8248], ["O", 0.1191, 0.5892, 0.7835], ["Zr", 0.2177, 0.1916, 0.6989], ["O", 0.0641, 0.5624, 0.5375], ["Zr", 0.1589, 0.9704, 0.5756], ["O", 0.5533, 0.5427, 0.5067], ["O", 0.3001, 0.5074, 0.5647], ["O", 0.0508, 0.5058, 0.8742], ["O", 0.1742, 0.0152, 0.6566], ["O", 0.2029, 0.9218, 0.4931], ["O", 0.2197, 0.5634, 0.6578], ["O", 0.1686, 0.8606, 0.2439], ["Zr", 0.1452, 0.432, 0.2906], ["Ta", 0.0087, 0.3989, 0.8146], ["O", 0.6741, 0.7556, 0.8926], ["O", 0.1925, 0.8076, 0.6099], ["Ta", 0.6408, 0.297, 0.8108], ["O", 0.5917, 0.4711, 0.6585], ["Zr", 0.4661, 0.664, 0.5113], ["Zr", 0.4461, 0.5216, 0.63], ["O", 0.5815, 0.6179, 0.7962], ["O", 0.3929, 0.9051, 0.3169], ["O", 0.8154, 0.2877, 0.8081], ["O", 0.0665, 0.7803, 0.3353], ["O", 0.4667, 0.604, 0.6989], ["O", 0.8331, 0.7884, 0.6271], ["O", 0.3803, 0.4464, 0.8737], ["O", 0.9588, 0.3679, 0.4018], ["Zr", 0.8393, 0.3937, 0.5729], ["Zr", 0.2786, 0.5706, 0.7336], ["O", 0.0161, 0.5232, 0.302], ["Zr", 0.7529, 0.6886, 0.5518], ["O", 0.2792, 0.319, 0.6317], ["O", 0.7102, 0.9846, 0.6114], ["O", 0.1574, 0.0718, 0.328], ["O", 0.5475, 0.104, 0.7606], ["O", 0.3561, 0.7962, 0.7228], ["O", 0.2508, 0.6158, 0.3448], ["O", 0.0079, 0.0513, 0.5853], ["O", 0.7754, 0.1933, 0.6956], ["O", 0.0996, 0.2172, 0.3976], ["O", 0.5715, 0.6731, 0.5861], ["Ta", 0.1207, 0.953, 0.8155], ["O", 0.1797, 0.3163, 0.2296], ["H", 0.2625, 0.3563, 0.2083], ["H", 0.1424, 0.1998, 0.231], ["H", 0.1043, 0.0546, 0.1927], ["H", 0.2442, 0.6137, 0.2056], ["H", 0.274, 0.5863, 0.9224], ["H", 0.4847, 0.0718, 0.8668], ["H", 0.7734, 0.8211, 0.8884], ["H", 0.7168, 0.5308, 0.8639]]}, "definitions": "The barrier for holes is the channel's valence edge less the insulator's, and that for electrons is the insulator's conduction edge less the channel's. By our own rule, the glass's valence edge passes over one filled level for every 20 anions, which in oxides usually puts it 0.2 to 0.7 eV under the highest, and with nitrogen can put it further. Its conduction edge passes over up to as many empty levels that are spread over fewer than ten atoms.", "run_times": ["r²SCAN and HSE06 on the channel in our DFT code, 2 runs (3 to 12 atoms): 22 to 28 s each on 16 vCPUs (AMD EPYC, Intel Xeon).", "melt, quench and vibrations of the glass with PET-MAD, 6 runs (93 atoms): 1,764 to 1,951 s each on 4 vCPUs (AMD EPYC).", "r²SCAN relaxation of the glass in our DFT code, 6 runs (93 atoms): 109 to 373 s each on 16 vCPUs (AMD EPYC, Intel Xeon).", "levels of the glass in our DFT code, once with HSE06 and twice with dielectric-dependent PBE0, 6 runs (93 atoms): 173 to 375 s each on 16 vCPUs (AMD EPYC).", "melt and quench of the film with PET-MAD, 16 runs (136 atoms): 1,076 to 2,406 s each on 4 vCPUs (AMD EPYC, Intel Xeon).", "relaxation of the sheet on the film with PET-MAD and D3, 16 runs (172 atoms): 397 to 988 s each on 4 vCPUs (AMD EPYC).", "r²SCAN+rVV10 relaxation of the stack in our DFT code, 16 runs (172 atoms): 67 to 182 s each on 16 vCPUs (AMD EPYC, Intel Xeon)."]}